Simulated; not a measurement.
{"material": "amorphous B₆₅Al₁₉Si₁₀Mg₆ oxide", "family": "silicate glasses and oxynitrides", "design": {"base": "B", "second": "Mg", "second_percent": 6, "third": "Si", "third_percent": 10, "fourth": "Al", "fourth_percent": 19, "nitrogen": 0}, "nominal_atomic_percent": {"Al": 7.54, "B": 25.79, "Mg": 2.38, "O": 60.32, "Si": 3.97}, "method": "One cell of this glass, which learned potentials quenched from the melt and DFT then relaxed. One cell's values scatter about the glass's. Springs kept the hot anions from pairing. So fast a quench leaves more disorder than a real glass has, and the composition may really crystallise or unmix. VASP then calculated the cells in r²SCAN+rVV10 at one k-point, without spin. A learned potential proposes how the ions follow a strain or a field, and directions in which it slides are pinned. That can leave one cell's modulus a fifth too high. The moduli are Voigt's averages, an upper bound. Neighbours are counted within 1.32 times the cation's usual distance to its three nearest anions, and their means are over the cations. The mean bond length averages each kind of bond's median. The formation energy is from the elements' crystals and molecules, with no correction. The electrons' responses are plain r²SCAN's. The spectrum is of independent electrons on a finer mesh, with the empty bands raised by HSE06's shift. Tauc's line is fitted where α is 30,000 to 200,000 per cm, and no gap is given where it ends well below the cells' lowest transitions. The index is at 633 nm, from ε∞ in a finite field, with that spectrum's dispersion.", "check_against_measurements": {"summary": "Against measurements on dense films and bulk glasses of oxides and oxynitrides, this method's mean error, and its root-mean-square error in a change, were: density 1% low and 5% (45 cases); Young's modulus 18% low and 21% (29 cases); index 1% high and 3% (34 cases); dielectric constant κ 3% low and 37% (76 cases); Tauc gap 13% low and 23% (31 cases, and 1 with no value). Over amorphous materials of all sorts, they were 1% high and 2% for 50 bond lengths, and 1% high and 13% for 53 coordination numbers. No formation energy or thermal conductivity was compared.", "properties": {"density": {"bar": "met", "least_change_taken_as_resolved": "12%"}, "Young's modulus": {"bar": "missed, with an error in a change of 21% (23% among films), against a bar of 11% and 64% for predicting no change", "least_change_taken_as_resolved": "26%"}, "refractive index": {"bar": "missed, with an error in a change of 4.1% among films, against a bar of 3.5% and 19% for predicting no change", "least_change_taken_as_resolved": "7%"}, "dielectric constant κ": {"bar": "missed, with an error in a change of 37% (45% among films), against a bar of 15% and 90% for predicting no change", "least_change_taken_as_resolved": "57%"}, "Tauc gap": {"bar": "missed, with an error in a change of 23%, against a bar of 9% and 39% for predicting no change", "least_change_taken_as_resolved": "26%"}, "mean bond length": {"bar": "missed, with an error in a change of 2.7% among films, against a bar of 2% and 22% for predicting no change", "least_change_taken_as_resolved": "4%"}, "mean coordination number": {"bar": "missed, with an error in a change of 13% (15% among films), against a bar of 10% and 69% for predicting no change", "least_change_taken_as_resolved": "17%"}}}, "atoms_in_the_cell": {"Al": 8, "B": 26, "Mg": 2, "O": 61, "Si": 4}, "density_g_per_cm3": 2.064, "youngs_modulus_gpa": 29.201, "mean_coordination": 3.525, "mean_bond_length_angstrom": 1.554, "formation_energy_ev_per_atom": -2.718, "bulk_modulus_gpa": 28.235, "shear_modulus_gpa": 10.997, "failures": [], "structure_from_the_learned_potential": {"cubic_cell_side_angstrom": 10.937, "positions_angstrom": {"Al": [[10.62, 10.217, 5.903], [10.618, 3.172, 9.568], [8.914, 5.716, 8.712], [7.504, 5.982, 3.207], [2.525, 6.55, 7.056], [5.379, 7.53, 6.99], [0.904, 5.244, 2.306], [10.141, 2.946, 6.153]], "B": [[6.135, 10.039, 6.295], [3.809, 8.935, 8.768], [6.881, 0.446, 0.464], [7.501, 3.561, 4.867], [3.709, 5.255, 2.498], [7.591, 6.67, 0.346], [5.134, 7.037, 3.365], [9.792, 1.224, 7.612], [0.916, 4.631, 6.067], [1.606, 9.548, 4.019], [10.141, 6.711, 4.269], [4.848, 0.516, 4.657], [5.208, 0.741, 2.213], [3.42, 8.039, 4.86], [1.952, 10.256, 1.603], [10.834, 5.584, 10.683], [5.107, 2.804, 5.577], [10.492, 8.186, 10.41], [10.755, 0.704, 1.629], [8.864, 1.639, 0.49], [10.548, 6.603, 6.712], [1.245, 2.506, 2.687], [6.717, 4.989, 7.666], [2.553, 2.282, 9.416], [3.711, 2.638, 2.512], [3.1, 10.842, 10.388]], "Mg": [[2.645, 3.693, 4.767], [8.122, 7.548, 5.972]], "O": [[4.878, 5.935, 2.566], [0.14, 1.814, 2.379], [0.797, 9.826, 7.17], [10.92, 6.94, 10.752], [8.76, 3.223, 5.228], [10.897, 6.316, 3.244], [2.926, 10.189, 0.647], [7.177, 4.425, 3.91], [4.187, 3.662, 6.205], [7.971, 4.562, 7.853], [0.304, 4.789, 0.73], [9.471, 0.621, 1.207], [0.318, 8.91, 9.532], [6.369, 7.209, 3.797], [2.661, 8.237, 8.343], [5.039, 10.612, 5.704], [10.676, 7.234, 5.44], [9.376, 6.874, 7.45], [7.752, 6.032, 1.509], [4.399, 1.812, 4.897], [5.046, 0.072, 3.4], [2.297, 8.788, 4.972], [6.942, 10.805, 7.079], [2.517, 1.947, 2.52], [2.777, 1.213, 10.266], [9.374, 8.742, 10.912], [6.951, 7.931, 0.251], [3.318, 5.41, 8.07], [0.704, 10.691, 1.264], [3.822, 7.366, 6.062], [0.931, 3.276, 5.823], [2.561, 5.754, 2.099], [10.697, 5.094, 6.595], [2.001, 5.379, 5.741], [8.773, 6.672, 4.277], [8.093, 6.225, 10.105], [4.972, 8.384, 8.438], [10.0, 2.544, 7.956], [7.356, 10.483, 10.512], [3.791, 3.917, 3.059], [4.816, 2.042, 2.04], [9.063, 9.454, 6.347], [1.352, 2.858, 9.398], [6.398, 8.7, 6.151], [5.817, 0.07, 1.224], [9.573, 2.501, 10.712], [0.423, 10.108, 4.348], [1.157, 3.741, 3.241], [6.483, 6.192, 6.971], [9.198, 0.284, 8.362], [10.381, 4.962, 9.487], [6.431, 2.908, 5.569], [4.073, 7.842, 3.722], [3.598, 2.774, 8.658], [7.482, 1.66, 0.56], [2.239, 9.732, 2.823], [10.177, 1.027, 6.288], [0.835, 7.091, 7.505], [7.947, 8.882, 8.709], [5.692, 4.27, 8.221], [3.658, 10.155, 9.344]], "Si": [[1.067, 8.628, 8.15], [7.855, 8.97, 10.355], [8.278, 10.055, 7.655], [4.149, 4.064, 7.861]]}}, "structure_relaxed_by_dft": {"cubic_cell_side_angstrom": 10.955, "positions_angstrom": {"Al": [[10.636, 10.227, 5.939], [10.642, 3.179, 9.59], [8.921, 5.716, 8.735], [7.553, 6.011, 3.202], [2.557, 6.565, 7.079], [5.413, 7.525, 7.011], [0.867, 5.248, 2.336], [10.165, 2.948, 6.187]], "B": [[6.164, 10.039, 6.225], [3.826, 8.93, 8.786], [6.853, 0.497, 0.359], [7.551, 3.589, 4.856], [3.676, 5.28, 2.5], [7.602, 6.696, 0.334], [5.136, 7.034, 3.338], [9.802, 1.222, 7.64], [0.924, 4.636, 6.114], [1.638, 9.567, 4.075], [10.158, 6.739, 4.295], [4.935, 0.53, 4.53], [5.16, 0.827, 2.062], [3.446, 8.032, 4.879], [1.973, 10.293, 1.666], [10.792, 5.573, 10.755], [5.138, 2.81, 5.552], [10.499, 8.188, 10.459], [10.76, 0.676, 1.694], [8.905, 1.615, 0.503], [10.575, 6.602, 6.752], [1.194, 2.503, 2.775], [6.752, 4.967, 7.668], [2.552, 2.291, 9.425], [3.655, 2.674, 2.551], [3.094, 10.855, 10.428]], "Mg": [[2.623, 3.714, 4.8], [8.156, 7.565, 6.01]], "O": [[4.856, 5.941, 2.53], [0.107, 1.784, 2.463], [0.752, 9.81, 7.238], [10.808, 6.926, 10.862], [8.8, 3.231, 5.241], [10.908, 6.35, 3.262], [2.94, 10.263, 0.704], [7.25, 4.443, 3.879], [4.174, 3.609, 6.21], [8.012, 4.546, 7.86], [0.268, 4.768, 0.77], [9.479, 0.598, 1.249], [0.43, 8.834, 9.631], [6.376, 7.208, 3.757], [2.686, 8.23, 8.312], [5.12, 10.59, 5.538], [10.702, 7.234, 5.478], [9.404, 6.886, 7.493], [7.802, 6.076, 1.503], [4.488, 1.814, 4.828], [5.138, 0.14, 3.253], [2.321, 8.783, 5.019], [6.945, 10.822, 7.028], [2.479, 1.953, 2.649], [2.744, 1.196, 10.244], [9.385, 8.826, 10.859], [6.971, 7.968, 0.24], [3.378, 5.413, 8.062], [0.705, 10.688, 1.338], [3.865, 7.352, 6.071], [0.945, 3.275, 5.871], [2.519, 5.756, 2.097], [10.712, 5.09, 6.637], [2.006, 5.389, 5.779], [8.786, 6.714, 4.302], [8.057, 6.24, 10.091], [4.995, 8.39, 8.453], [10.019, 2.544, 7.987], [7.357, 10.518, 10.474], [3.742, 3.949, 3.106], [4.716, 2.117, 1.955], [9.076, 9.468, 6.355], [1.362, 2.9, 9.402], [6.42, 8.688, 6.156], [5.687, 0.205, 0.992], [9.651, 2.453, 10.744], [0.449, 10.114, 4.402], [1.099, 3.758, 3.289], [6.512, 6.186, 7.003], [9.183, 0.281, 8.371], [10.366, 4.964, 9.54], [6.454, 2.985, 5.563], [4.075, 7.83, 3.729], [3.618, 2.772, 8.683], [7.521, 1.666, 0.543], [2.288, 9.785, 2.891], [10.211, 1.024, 6.318], [0.851, 7.074, 7.539], [7.927, 8.894, 8.686], [5.726, 4.223, 8.194], [3.628, 10.116, 9.406]], "Si": [[1.079, 8.606, 8.194], [7.852, 9.007, 10.333], [8.268, 10.077, 7.647], [4.175, 4.041, 7.859]]}}, "run_times": ["melt and quench on the learned potential PET-MAD-S 1.6, 6 runs (96 to 101 atoms): 3,351 to 4,782 s each on 4 vCPUs (AMD EPYC, Intel Xeon).", "r²SCAN+rVV10 relaxation in VASP, 6 runs (96 to 101 atoms): 247 to 901 s each on 16 vCPUs (AMD EPYC, Intel Xeon).", "r²SCAN response to a field in VASP, 4 runs (96 to 101 atoms): 676 to 1,001 s each on 16 vCPUs (AMD EPYC, Intel Xeon).", "r²SCAN response to a field in VASP (again, by damped steps, as the Born charges had missed their sum rule) (101 atoms): 886 s on 16 vCPUs (Intel Xeon).", "r²SCAN+rVV10 force constants in VASP, 4 runs (96 to 101 atoms): 433 to 612 s each on 16 vCPUs (AMD EPYC, Intel Xeon).", "r²SCAN+rVV10 elastic constants in VASP, 6 runs (96 to 101 atoms): 589 to 1,099 s each on 16 vCPUs (AMD EPYC, Intel Xeon).", "HSE06 levels in VASP, 4 runs (96 to 101 atoms): 105 to 162 s each on 16 vCPUs (AMD EPYC, Intel Xeon).", "r²SCAN optical spectrum in VASP, 4 runs (96 to 101 atoms): 354 to 753 s each on 16 vCPUs (AMD EPYC, Intel Xeon)."]}